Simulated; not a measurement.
{"formula": "Sr2Bi2Se5", "space_group": "P-3m1", "property": "lattice thermal conductivity", "of": {"temperature_K": 300}, "method": {"name": "the phonons' Boltzmann equation with three-phonon, four-phonon and isotope scattering, and wave-like tunnelling between branches, on forces from r²SCAN+rVV10", "program": "The DFT code, phono3py 4.13 and FourPhonon 1.3, with our own scripts for the force constants", "known_error": "In our test of r²SCAN+rVV10 near 300 K on 14 crystals of layers or chains, and none of molecules, it was typically a factor of 1.4 from the measured value, and mostly too high."}, "notes": ["The crystal is taken as perfectly ordered, and any mixing of its elements on one kind of site, as in a solid solution, would usually lower the conductivity, and greatly if their masses differ widely.", "The conductivity is a mean over directions, for the perfect lattice as it is at 0 K, whether or not that survives to this temperature.", "The force constants were fitted to the forces in 100 randomly displaced supercells, with Born charges found by perturbation theory with r²SCAN.", "Across weak bonds the value is the least sure: in three layered crystals, other random supercells moved it by 11 to 24%, and the ratio of the best direction to the worst by up to 37%.", "The strongest bonds set the cubic forces' share, which says little of a loosely held atom.", "The carriers' medians are weighted by the heat that each mode carries, and that of the free path needn't be the product of the other two. These medians follow whichever modes still carry the heat, so more scattering can raise them.", "The carriers' speed along a direction is only its part that way, and the figures that name no direction are of the mean.", "Branches are counted from the lowest at each wavevector.", "The phonons' mesh has 1,125 wavevectors, and a listed mode's share of the heat is that of all its equivalent wavevectors together. The modes nearest Γ also stand for the longer waves that the mesh misses, so their shares, and those of the lowest frequencies, depend on the mesh.", "Tunnelling between branches is in the conductivity, and is left out of the shares of the heat and of the medians.", "An element's sites are numbered in the order in which the structure lists them.", "Wavevectors q are in the reciprocal axes of the conventional cell.", "The vibrations are calculated without spin–orbit coupling, which can shift them with such heavy atoms.", "The remaining notes are on the crystal's structure and ground state.", "The ground state's two gaps alone don't show whether spin–orbit coupling has inverted the bands.", "Without spin–orbit coupling, the gap in r²SCAN+rVV10 of a compound of Pb, Bi or Po can be far wider than the real one, as it is in PbTe and Bi₂Te₃.", "With spin–orbit coupling a gap in r²SCAN+rVV10 is usually too narrow, unless the bands are inverted, so it needn't be nearer the real one than the gap without."], "structure": {"cell": {"a": 4.27, "c": 16.909}, "sites": [["Sr", "2d", "1/3", "2/3", 0.1094], ["Bi", "2c", 0, 0, 0.3316], ["Se", "1a", 0, 0, 0], ["Se", "2d", "1/3", "2/3", 0.4189], ["Se", "2d", "1/3", "2/3", 0.7819]], "relaxed_in": "r²SCAN+rVV10", "starting_structure": "a calculated one, made by putting other elements into a structure from the Materials Project or the Crystallography Open Database and relaxing it with the learned potential PET-OMat"}, "values": {"conductivity_W_per_m_K": 2.0, "conductivity_by_axis_W_per_m_K": {"a": 2.6, "b": 2.6, "c": 0.75}, "isotopically_pure_conductivity_W_per_m_K": 2.0, "conductivity_in_100_nm_grains_W_per_m_K": 1.5, "conductivity_by_axis_within_one_100_nm_grain_W_per_m_K": {"a": 2.0, "b": 2.0, "c": 0.49}, "frequency_below_which_heat_is_carried_in_100_nm_grains_cm-1": {"50%": 49, "90%": 129}, "percent_of_heat_by_the_lowest_three_branches_in_100_nm_grains": 40, "lattice_thermal_diffusivity_mm2_per_s": 1.4, "isochoric_heat_capacity_MJ_per_m3_K": 1.36, "heat_carriers": {"median_free_path_nm": 15, "median_speed_km_per_s": 1.5, "median_lifetime_ps": 10, "percent_of_heat_capacity_that_carries_half_the_heat": 2.2}, "heat_carriers_along_the_best_direction": {"median_speed_km_per_s": 1.1, "median_lifetime_ps": 9.0, "percent_of_heat_capacity_that_carries_half_the_heat": 1.9}, "heat_carriers_along_the_worst_direction": {"median_speed_km_per_s": 0.87, "median_lifetime_ps": 43, "percent_of_heat_capacity_that_carries_half_the_heat": 0.18}, "frequency_below_which_heat_is_carried_cm-1": {"50%": 40, "90%": 120}, "percent_of_heat_by_frequency_cm-1": {"0 to 20": 22, "20 to 40": 28, "40 to 60": 21, "60 to 80": 11, "80 to 100": 4, "100 to 120": 3, "120 to 140": 5, "140 to 160": 3, "over 160": 3}, "percent_of_heat_by_branch": {"1": 20, "2": 14, "3": 17, "4": 9, "5": 8, "6": 7, "7 to 27": 25}, "modes_that_carry_the_most_heat": [{"branch": 3, "at": "q = (1/15, 0, 0)", "equivalent_wavevectors": 6, "frequency_cm-1": 22, "speed_km_per_s": 3.6, "lifetime_ps": 28, "percent_of_heat": 3.5}, {"branch": 2, "at": "q = (0, 1/15, 1/5)", "equivalent_wavevectors": 6, "frequency_cm-1": 12, "speed_km_per_s": 1.7, "lifetime_ps": 150, "percent_of_heat": 3.2}, {"branch": 3, "at": "q = (1/15, 0, 1/5)", "equivalent_wavevectors": 6, "frequency_cm-1": 23, "speed_km_per_s": 3.0, "lifetime_ps": 43, "percent_of_heat": 3.0}, {"branch": 1, "at": "q = (1/15, 0, 0)", "equivalent_wavevectors": 6, "frequency_cm-1": 11, "speed_km_per_s": 2.2, "lifetime_ps": 54, "percent_of_heat": 2.5}, {"branch": 2, "at": "q = (1/15, 0, 0)", "equivalent_wavevectors": 6, "frequency_cm-1": 13, "speed_km_per_s": 2.2, "lifetime_ps": 49, "percent_of_heat": 2.2}, {"branch": 3, "at": "q = (0, 0, 1/5)", "equivalent_wavevectors": 2, "frequency_cm-1": 11, "speed_km_per_s": 2.6, "lifetime_ps": 160, "percent_of_heat": 2.2}, {"branch": 1, "at": "q = (0, 1/15, 1/5)", "equivalent_wavevectors": 6, "frequency_cm-1": 10, "speed_km_per_s": 1.3, "lifetime_ps": 150, "percent_of_heat": 2.2}, {"branch": 1, "at": "q = (1/15, 1/15, 1/5)", "equivalent_wavevectors": 12, "frequency_cm-1": 18, "speed_km_per_s": 1.8, "lifetime_ps": 43, "percent_of_heat": 1.7}], "heat_capacity_weighted_anharmonic_linewidth_percent_of_frequency": 2.3, "cubic_forces_at_classical_thermal_displacements_percent_of_harmonic": 20, "four_phonon_percent_of_heat_carrying_phonons_scattering": 8, "tunnelling_percent_of_conductivity": 11}, "ground_state": {"method": "r²SCAN+rVV10", "program": "dft", "energy_above_hull_meV_per_atom": 36, "magnetic_order": "none"}, "notes_on_the_results": {"notes": ["The conductivity would be 9% higher without four-phonon scattering, and 3% lower in the relaxation-time approximation.", "Our own correction for the longest sound waves, which phono3py's mesh samples poorly, gives 8% of the conductivity.", "The grains' walls are taken to scatter every phonon. The conductivity in grains includes 0.21 W/(m K) of tunnelling, which was calculated again with the walls' scattering added to the modes' widths. The values by axis within one grain include tunnelling.", "Tunnelling isn't calculated again for the mean values without four-phonon scattering and with one isotope of each element, but is held at 0.21 W/(m K).", "By the fitted force constants, the lowest optical mode at Γ is 25 cm⁻¹, moving the atoms mostly perpendicular to c, with 78% of its kinetic energy on Bi and 21% on Se (16% on Se2); and the lowest mode of the waves that double the cell, at A, is 15 cm⁻¹, moving the atoms mostly perpendicular to c, with 47% of its kinetic energy on Bi, 36% on Se (15% on Se3 and 13% on Se2) and 18% on Sr. Under 40 cm⁻¹ the fit can be off by tens of cm⁻¹, and can hide a weak instability. A mode can be low because its atoms are heavy, so these shares needn't show which atom is held most loosely.", "A separate calculation of its harmonic spectrum, by frozen waves, found no imaginary mode at its own wavevectors."]}, "run_times": {"this_property": ["Drawing of randomly displaced supercells: 1 s on 4 vCPUs (AMD EPYC).", "r²SCAN+rVV10 single point, 86 runs: from 6 s (27 atoms, 9 k-points) to 48 s (45 atoms, 24 k-points) on 16 vCPUs (AMD EPYC), summing to 19 min.", "r²SCAN+rVV10 single point, 18 runs: from 16 s to 27 s (both of those: 27 atoms, 8 k-points) on 4 vCPUs (AMD EPYC), summing to 6.6 min.", "r²SCAN DFPT permittivity and Born charges with their ground state (9 atoms, 144 k-points, further k-points of its own for the field's response): 67 s on 4 vCPUs (AMD EPYC 9R45).", "phono3py and FourPhonon, phonon Boltzmann transport with three-phonon scattering and randomly sampled four-phonon processes, after a fit of force constants to given forces (9 atoms, 1,125 three-phonon q-points): 4.0 min on 16 vCPUs (Intel Xeon).", "Together these used 6.7 vCPU-hours."]}}